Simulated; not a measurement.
{"formula": "Co2FeGe", "space_group": "P4/mmm", "property": "optical response and colour of a metal", "method": {"name": "r²SCAN", "program": "dft", "known_error": "In our tests on 21 metals, its reflectance near 633 nm missed the measured one by 4 percentage points in the median, but by 19 to 28 in copper, TiN and AuAl₂, and in an earlier test by 38 in VN."}, "notes": ["The spectrum is that of independent particles, without local fields or spin–orbit coupling. The free electrons' damping isn't calculated, but taken as 0.1 eV. The transitions between bands are smeared by 0.1 eV, and their lifetimes, which would smooth peaks and dips, are left out.", "A reflectance is a flat surface's at normal incidence, and the colour is that of its mirror reflection in daylight. They and ε are means over polarisations. The film is free-standing and has that mean ε, and the sunlight is AM1.5G. The sphere is far smaller than the wavelength, and a value for a range is a mean over photon energy. The dip is the lowest clear local minimum from 390 to 750 nm, and its place is only rough.", "These are the figures of the magnetic order that is given, and can change much with that order. The plasma energy and colour can be far off if the moments are false.", "The lowest plasmon is taken as the first energy at which ε₁ rises through zero with an ε₂ under 2, or under 5 if that zero is sharp. The strongest peak of energy loss can lie far higher. Over 8 eV ε₁ often grazes zero, so the plasmon can be many eV wide, and another zero could have counted. Its energy hasn't been tested against measurement.", "The remaining notes are on the crystal's structure and ground state.", "r²SCAN puts the magnetic metals Cr, Fe and Co too low in energy beside many of their compounds, so one that has been made can seem unstable, most of all where that element is among its competing phases.", "r²SCAN can give a metal moments that are too large, or that the real one lacks, and can choose the wrong order."], "values": {"unscreened_plasma_energy_of_free_electrons_eV": 5.31, "least_unscreened_plasma_energy_over_polarisations_eV": 5.21, "polarisation_of_plasmon_and_onset": "none, as they are those of the mean ε", "lowest_plasmon_eV": 19.15, "interband_onset_eV": null, "reflectance_percent": {"450 nm": 52, "550 nm": 56, "633 nm": 58, "650 nm": 57}, "permittivity_at_633_nm": {"ε1": 5.5, "ε2": 30}, "dip_in_reflectance": {"wavelength_nm": 420, "reflectance_percent": 50}, "interband_ε2": {"0.5 eV": 22, "0.75 eV": 12, "1 eV": 10, "1.25 eV": 15, "1.5 eV": 19, "2 eV": 29, "3 eV": 16, "5 eV": 8.6}, "colour_CIELAB": {"L*": 80, "a*": -1, "b*": 4, "C*": 4}, "sunlight_absorbed_by_an_opaque_piece_percent": 44, "daylight_through_a_10_nm_film_percent": 17, "width_of_hyperbolic_range_eV": 0.0, "absorption_of_a_small_sphere_in_water_um2_per_um3": {"400 to 700 nm": 12, "700 to 1350 nm": 5.7}, "mean_interband_ε2_from_800_to_2500_nm": 15}, "structure": {"cell": {"a": 4.003, "c": 2.91}, "sites": [["Co", "2e", 0, 0.5, 0.5], ["Fe", "1a", 0, 0, 0], ["Ge", "1c", 0.5, 0.5, 0]], "relaxed_in": "r²SCAN", "starting_structure": "a calculated one from the Open Quantum Materials Database"}, "ground_state": {"method": "r²SCAN", "program": "dft", "energy_above_hull_meV_per_atom": 50, "magnetic_order": "ferromagnetic"}, "notes_on_the_results": {"notes": ["The free electrons' plasma energy is 5.31 eV (5.2 across c and 5.5 along c). The mean ε₁ first rises through zero at 1.06 eV, but with an ε₂ of 14 that is too damped to count as a plasmon. The lowest zero that is sharp, or has little loss, is the plasmon at 19.15 eV.", "Up to 8 eV, the mean ε₂ of the transitions between bands has local peaks of 31 at 1.9 eV and 10 at 6.1 eV. It is already over 1 at 0.3 eV, the lowest energy that is looked at, so no onset is given. A clear window, in which it stays under 1 just above the plasmon, is looked for only where the plasmon lies under 5 eV.", "At 633 nm, depending on the polarisation, it reflects 56% across c and 61% along c, a contrast of 4 points by the unrounded values.", "Between 0.5 and 5 eV, a small sphere of it in water absorbs with its most prominent peak at 1.02 eV, where its cross-section for each volume is 7.6 μm² per μm³ and ε is 0.10 + 13i for the polarisation that absorbs most. By 5 eV that cross-section has risen further, to 44. The sphere's plasmon needs ε₁ near −3.5 and a small ε₂.", "From 1.96 eV to 2.48 eV, ε₁ is negative for one polarisation and positive for another, and that is the widest of several such stretches. But to count as hyperbolic it has to be larger in size than ε₂ in both, and no such range is 0.05 eV wide. Within that stretch it comes nearest at 2.12 eV, where ε is 3.9 + 27i across c and −2.5 + 25i along c.", "The remaining notes are on the crystal's structure and ground state.", "The crystal lies 50 meV per atom above another structure of this formula, one from the Materials Project in space group Fm-3m."]}, "run_times": {"this_property": ["r²SCAN single point with independent-particle optics (4 atoms, 4,320 k-points, 31 empty bands, spin-polarised): 20 min on 4 vCPUs (AMD EPYC)."]}}